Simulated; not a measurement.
{"material": "amorphous Hf₀.₇P₀.₃O₂.₁₅ on GaN", "family": "amorphous insulators on GaN and silicon carbide", "design": {"channel": "GaN", "host": "Hf", "guest": "P", "share": 0.3, "nitrogen": 0}, "what": "one cell of amorphous Hf₀.₇P₀.₃O₂.₁₅", "formula": "Hf23O71P10", "method": "Quenched from the melt with the learned potential PET-MAD, which also gave the vibrations, and relaxed with its cell in r²SCAN (our DFT code). The gap with vibrations is from one snapshot, so its difference from the gap at rest is noisy. A gap is at Γ. It passes over one filled level for every 20 anions, and up to as many empty ones that are spread over fewer than ten atoms. The optical permittivity is from r²SCAN in VASP.", "check_against_measurements": {"summary": "Barriers for holes were compared with 18 photoemission values from three groups, mostly of simple oxides on GaN. A change of insulator within one group's values was 0.63 eV off, against 1.03 eV for predicting no change, but among the metal oxides alone it was hardly better than predicting no change. Barriers for electrons failed the same check (1.6 eV off, no better than no change), and oxynitrides, the interface's own dipole and the other properties are unchecked.", "properties": {"barrier for holes": {"bar": "missed, with an error in a change of 0.63 eV, where 0.5 was allowed and predicting no change gives 1.03", "least_change_taken_as_resolved": "0.65 eV"}}, "failed": {"barrier for electrons": "an error in a change of 1.63 eV, against a bar of 0.50 and 1.60 for predicting no change"}}, "known_limit": "Against 12 measured cases on GaN and SiC, ten of this method's conduction edges were within about 0.8 eV, as often high as low. MgO's was about 3 eV too low, and that of an oxide of Al and Ti 1.5 eV too high. So a change in the barrier for electrons between insulators was no better than predicting none.", "caveats": ["By our own rule, a cell is partly crystallised if its cations' strongest Bragg peak is over half a perfect crystal's. Glassy ones have 0.15 to 0.4 of it, and some lie between.", "The hybrid's gaps of these glasses can miss those of real films by about 2 eV either way. Silica's is 9.9 eV against a measured 8.9 (Afanas'ev and Stesmans, 2000), and MgO's barriers on GaN are 2.3 eV for holes and 0.1 for electrons, against a measured 1.2 and 2.8 (Supardan and colleagues, 2019)."], "quench_ps": 13.8, "partly_crystallised": false, "density_g_cm3": 6.231, "optical_permittivity_zz": 3.13, "gap_ev": {"r2scan": 4.863, "hse06": 6.012, "dielectric_dependent_pbe0": 7.474, "dielectric_dependent_pbe0_with_vibrations": 7.268}, "cations": {"Hf": {"anions_around": 5.957, "median_bond_angstrom": 2.081}, "P": {"anions_around": 4.0, "median_bond_angstrom": 1.54}}, "largest_force_left_ev_angstrom": 0.041, "structure_from_learned_potential": {"lattice_angstrom": [[11.36, 0.0, 0.0], [0.0, 11.36, 0.0], [0.0, 0.0, 11.36]], "sites_fractional": [["O", 0.1519, 0.2549, 0.3514], ["O", 0.9693, 0.6135, 0.9004], ["Hf", 0.6889, 0.846, 0.7651], ["O", 0.7317, 0.9683, 0.0095], ["Hf", 0.2746, 0.6814, 0.9966], ["O", 0.4759, 0.2339, 0.4303], ["O", 0.8363, 0.8199, 0.6568], ["O", 0.1648, 0.5664, 0.3533], ["O", 0.0947, 0.916, 0.7428], ["O", 0.8088, 0.5247, 0.7085], ["O", 0.3098, 0.1084, 0.2858], ["O", 0.7685, 0.1126, 0.3248], ["Hf", 0.626, 0.2283, 0.3225], ["O", 0.8842, 0.1059, 0.9152], ["O", 0.0574, 0.4272, 0.8238], ["Hf", 0.3316, 0.2938, 0.287], ["Hf", 0.7839, 0.438, 0.058], ["O", 0.2206, 0.9775, 0.4438], ["P", 0.9633, 0.8374, 0.2104], ["O", 0.4468, 0.6769, 0.0808], ["Hf", 0.5665, 0.2608, 0.0426], ["O", 0.2274, 0.6633, 0.1684], ["Hf", 0.9972, 0.7723, 0.817], ["Hf", 0.4068, 0.9806, 0.3647], ["O", 0.5034, 0.129, 0.6917], ["P", 0.7611, 0.066, 0.9162], ["O", 0.3704, 0.8657, 0.2448], ["O", 0.7164, 0.5869, 0.4548], ["O", 0.7194, 0.0145, 0.7939], ["O", 0.7959, 0.3839, 0.8822], ["O", 0.0727, 0.9171, 0.2097], ["O", 0.356, 0.6481, 0.6274], ["O", 0.777, 0.9406, 0.4804], ["Hf", 0.1357, 0.0603, 0.2996], ["O", 0.3164, 0.0131, 0.7257], ["O", 0.0186, 0.0753, 0.4321], ["P", 0.2678, 0.5765, 0.265], ["Hf", 0.4914, 0.7393, 0.2488], ["O", 0.9089, 0.0317, 0.6169], ["O", 0.1596, 0.4413, 0.6212], ["O", 0.0241, 0.4018, 0.2447], ["Hf", 0.6891, 0.9373, 0.3125], ["Hf", 0.5518, 0.5918, 0.9615], ["O", 0.4368, 0.9842, 0.543], ["Hf", 0.9888, 0.5563, 0.3271], ["O", 0.5162, 0.4572, 0.5637], ["O", 0.6075, 0.763, 0.9035], ["Hf", 0.1911, 0.3003, 0.731], ["O", 0.4119, 0.1971, 0.9772], ["O", 0.6661, 0.1621, 0.942], ["O", 0.8599, 0.9014, 0.2652], ["O", 0.9634, 0.4449, 0.0312], ["P", 0.6959, 0.5263, 0.335], ["Hf", 0.7514, 0.7923, 0.0342], ["O", 0.3457, 0.8145, 0.8758], ["O", 0.2393, 0.0594, 0.9914], ["O", 0.0088, 0.1759, 0.2189], ["O", 0.1335, 0.1651, 0.6493], ["O", 0.5922, 0.4243, 0.9973], ["P", 0.2785, 0.1913, 0.0011], ["O", 0.3728, 0.629, 0.3326], ["O", 0.8121, 0.5222, 0.2572], ["O", 0.1618, 0.5405, 0.9791], ["P", 0.04, 0.5047, 0.9365], ["Hf", 0.6462, 0.5599, 0.6236], ["O", 0.9245, 0.799, 0.0861], ["O", 0.9539, 0.5324, 0.488], ["O", 0.6037, 0.5909, 0.2646], ["O", 0.5574, 0.0568, 0.2906], ["O", 0.3552, 0.3297, 0.6687], ["Hf", 0.1071, 0.0074, 0.5754], ["O", 0.8301, 0.8019, 0.8699], ["Hf", 0.224, 0.9368, 0.8642], ["Hf", 0.4458, 0.7137, 0.7533], ["O", 0.7254, 0.6059, 0.0341], ["Hf", 0.9977, 0.5096, 0.6508], ["O", 0.2464, 0.2461, 0.1169], ["Hf", 0.8507, 0.1462, 0.4737], ["O", 0.5643, 0.5689, 0.7837], ["O", 0.5537, 0.8468, 0.3826], ["O", 0.7159, 0.2999, 0.1461], ["P", 0.0266, 0.2807, 0.3012], ["O", 0.9948, 0.8618, 0.5156], ["O", 0.1347, 0.7945, 0.9355], ["P", 0.8793, 0.9066, 0.5636], ["O", 0.661, 0.3996, 0.3599], ["O", 0.2176, 0.2533, 0.8971], ["O", 0.6886, 0.2154, 0.5102], ["O", 0.4916, 0.273, 0.2032], ["O", 0.6081, 0.7305, 0.6482], ["O", 0.5075, 0.908, 0.7352], ["O", 0.8942, 0.3325, 0.6814], ["Hf", 0.3324, 0.4805, 0.5669], ["O", 0.2991, 0.4588, 0.2064], ["O", 0.0416, 0.6682, 0.6893], ["Hf", 0.5359, 0.2745, 0.5894], ["O", 0.6699, 0.3621, 0.6995], ["O", 0.9334, 0.2862, 0.402], ["O", 0.987, 0.7242, 0.2799], ["P", 0.4426, 0.0103, 0.6729], ["O", 0.3807, 0.5972, 0.8839], ["O", 0.6482, 0.8212, 0.1775], ["P", 0.7933, 0.3888, 0.7491], ["O", 0.3233, 0.4023, 0.4217]]}, "structure_after_r2scan": {"lattice_angstrom": [[11.327, -0.107, 0.011], [-0.107, 11.46, -0.456], [0.011, -0.456, 11.416]], "sites_fractional": [["O", 0.1411, 0.2649, 0.3498], ["O", 0.9698, 0.6099, 0.8568], ["Hf", 0.6961, 0.845, 0.7656], ["O", 0.7441, 0.9726, 0.0159], ["Hf", 0.2838, 0.6886, 0.9909], ["O", 0.4629, 0.2015, 0.4536], ["O", 0.8419, 0.8275, 0.6538], ["O", 0.1606, 0.5605, 0.3315], ["O", 0.093, 0.9276, 0.7523], ["O", 0.8208, 0.4865, 0.6844], ["O", 0.2942, 0.1115, 0.2773], ["O", 0.7654, 0.1159, 0.3492], ["Hf", 0.616, 0.2136, 0.3529], ["O", 0.8565, 0.1441, 0.9345], ["O", 0.0434, 0.4182, 0.8096], ["Hf", 0.3171, 0.297, 0.2703], ["Hf", 0.7866, 0.4483, 0.0461], ["O", 0.2213, 0.9941, 0.4471], ["P", 0.9668, 0.8294, 0.2122], ["O", 0.4514, 0.6785, 0.0793], ["Hf", 0.5677, 0.2748, 0.0603], ["O", 0.2282, 0.6552, 0.1545], ["Hf", 0.0033, 0.7856, 0.8143], ["Hf", 0.3955, 0.0053, 0.3674], ["O", 0.4874, 0.1148, 0.6975], ["P", 0.7469, 0.0742, 0.932], ["O", 0.3865, 0.8652, 0.2655], ["O", 0.7145, 0.5729, 0.4561], ["O", 0.716, 0.0145, 0.8059], ["O", 0.8072, 0.3832, 0.8717], ["O", 0.0762, 0.9116, 0.2184], ["O", 0.3668, 0.6424, 0.6247], ["O", 0.7839, 0.9567, 0.4931], ["Hf", 0.1225, 0.0654, 0.3121], ["O", 0.31, 0.979, 0.6997], ["O", 0.0185, 0.0879, 0.4543], ["P", 0.2673, 0.5756, 0.2497], ["Hf", 0.5031, 0.7365, 0.2578], ["O", 0.9191, 0.0371, 0.6369], ["O", 0.1648, 0.452, 0.6237], ["O", 0.9975, 0.3886, 0.2472], ["Hf", 0.6965, 0.9351, 0.3206], ["Hf", 0.5567, 0.5917, 0.9586], ["O", 0.4504, 0.9645, 0.5306], ["Hf", 0.9843, 0.555, 0.3255], ["O", 0.5198, 0.4409, 0.5625], ["O", 0.6109, 0.7663, 0.8997], ["Hf", 0.1882, 0.316, 0.7352], ["O", 0.4048, 0.2426, 0.9824], ["O", 0.6305, 0.1412, 0.9646], ["O", 0.865, 0.8938, 0.2734], ["O", 0.9689, 0.4786, 0.0226], ["P", 0.6927, 0.5149, 0.3314], ["Hf", 0.7527, 0.7994, 0.0323], ["O", 0.3566, 0.8164, 0.8776], ["O", 0.2562, 0.0774, 0.9637], ["O", 0.9899, 0.1629, 0.2357], ["O", 0.1416, 0.1718, 0.658], ["O", 0.5955, 0.4303, 0.9969], ["P", 0.2743, 0.212, 0.9925], ["O", 0.3681, 0.6337, 0.3223], ["O", 0.808, 0.526, 0.2538], ["O", 0.1631, 0.5543, 0.9435], ["P", 0.0373, 0.5143, 0.9158], ["Hf", 0.6533, 0.5419, 0.6234], ["O", 0.9277, 0.795, 0.0848], ["O", 0.9638, 0.5426, 0.4892], ["O", 0.5967, 0.5742, 0.267], ["O", 0.5582, 0.0452, 0.2978], ["O", 0.3542, 0.3367, 0.6738], ["Hf", 0.1126, 0.0117, 0.5858], ["O", 0.8352, 0.8031, 0.8666], ["Hf", 0.2356, 0.9351, 0.8579], ["Hf", 0.4579, 0.7098, 0.7551], ["O", 0.7282, 0.616, 0.0263], ["Hf", 0.009, 0.5329, 0.6518], ["O", 0.2248, 0.2452, 0.1125], ["Hf", 0.8505, 0.1571, 0.5062], ["O", 0.571, 0.5634, 0.782], ["O", 0.5947, 0.8203, 0.3883], ["O", 0.7298, 0.3145, 0.1229], ["P", 0.0096, 0.2778, 0.3109], ["O", 0.9975, 0.8711, 0.5133], ["O", 0.1409, 0.8021, 0.93], ["P", 0.8847, 0.9169, 0.5702], ["O", 0.6669, 0.3858, 0.3461], ["O", 0.2098, 0.2733, 0.8978], ["O", 0.6757, 0.2208, 0.5254], ["O", 0.4901, 0.2637, 0.2194], ["O", 0.6215, 0.7141, 0.6533], ["O", 0.5101, 0.8975, 0.7237], ["O", 0.8623, 0.2731, 0.6713], ["Hf", 0.3393, 0.4757, 0.5658], ["O", 0.302, 0.4555, 0.1913], ["O", 0.0589, 0.6918, 0.6754], ["Hf", 0.5207, 0.2636, 0.6116], ["O", 0.6559, 0.354, 0.716], ["O", 0.9284, 0.2894, 0.4208], ["O", 0.9895, 0.7173, 0.2716], ["P", 0.4423, 0.9904, 0.6615], ["O", 0.3852, 0.5991, 0.8767], ["O", 0.6474, 0.8245, 0.1726], ["P", 0.7895, 0.3638, 0.7406], ["O", 0.3302, 0.4033, 0.4116]]}, "run_times": ["r²SCAN and HSE06 on the channel's crystal in our DFT code (4 atoms): 11 s on 16 vCPUs (Intel Xeon).", "melt, quench and vibrations of the glass with PET-MAD, 6 runs (104 atoms): 1,582 to 1,997 s each on 4 vCPUs (AMD EPYC).", "r²SCAN relaxation of the glass in our DFT code, 6 runs (104 atoms): 281 to 667 s each on 16 vCPUs (AMD EPYC, Intel Xeon).", "levels of the glass in our DFT code, once with HSE06 and twice with dielectric-dependent PBE0, 6 runs (104 atoms): 395 to 1,050 s each on 16 vCPUs (AMD EPYC, Intel Xeon).", "melt and quench of the insulator on the channel with PET-MAD, 10 runs (284 atoms): 604 to 2,083 s each on 16 vCPUs (AMD EPYC, Intel Xeon).", "r²SCAN relaxation of the stack in our DFT code, 10 runs (374 atoms): 382 to 933 s each on 16 vCPUs (AMD EPYC, Intel Xeon)."]}